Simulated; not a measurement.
{"formula": "Y5Rh4Ir", "space_group": "P4/mmm", "property": "Bader charges", "method": {"name": "r²SCAN, with Bader's analysis of the density", "program": "our DFT code", "known_error": "In our tests on over 100 crystals, our DFT code's and VASP's mean charges of an element differed by 0.01 e in the median, and by about 0.3 e at most, in perchlorates, where our DFT code's match a calculation with all the electrons."}, "notes": ["A Bader charge is not an oxidation state: in a salt it's usually smaller, and in an alloy it also counts how the atoms share the space.", "Our own script averages the atoms' charges, and gives any maximum of the density on a bond between two like atoms of a non-metal or metalloid to those atoms.", "Electrons between the atoms, as in an electride, count as an atom's unless the density has a maximum there.", "The values leave out spin–orbit coupling."], "caution": "The crystal's structure or ground state is in some doubt; see the notes after the results.", "values": {"mean_charges_e": {"Y": 1.63, "Rh": -1.58, "Ir": -1.81}, "mean_basin_volumes_Å3": {"Y": 14.3, "Rh": 25.2, "Ir": 26.8}}, "structure": {"cell": {"a": 3.422, "c": 17.025}, "sites": [["Y", "1a", 0, 0, 0], ["Y", "2g", 0, 0, 0.1999], ["Y", "2g", 0, 0, 0.4004], ["Rh", "2h", 0.5, 0.5, 0.0999], ["Rh", "2h", 0.5, 0.5, 0.2989], ["Ir", "1d", 0.5, 0.5, 0.5]], "relaxed_in": "r²SCAN", "starting_structure": "a calculated one from the Alexandria database"}, "ground_state": {"method": "r²SCAN", "program": "our DFT code", "energy_above_hull_meV_per_atom": 7, "magnetic_order": "ferromagnetic", "kind_of_order_is_decided_in_this_method": false}, "notes_on_the_results": {"notes": ["The remaining notes are on the crystal's structure and ground state.", "The magnetic order is undecided, since the lowest states are too close to rank with confidence. DFT often gives a metal weak moments that the real one lacks, so this one's may not be real."]}, "run_times": {"this_property": ["Our DFT code, r²SCAN single point with Bader charges (10 atoms, 400 k-points, spin-polarised): 1.9 min on 4 vCPUs (AMD EPYC)."]}}